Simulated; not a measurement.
{"formula": "MgNi14Cu", "space_group": "Amm2", "property": "magnetic ground state among collinear orders", "method": {"name": "r²SCAN", "program": "dft", "known_error": "On metals of V to Ni other than oxides and halides in our tests, it told rightly whether a magnet has a net moment or is an antiferromagnet in 82 of 96, made strong magnets' net moments 14% too large on average, and gave moments to 13 of 22 that have no magnetic order. Its competing phases and elements may have used any of our builds. Put on one zero, their energies agreed within 0.13 meV per atom in nine of ten, but about one magnetic run in fifty ended in another state."}, "notes": ["The moments are spins alone, and a site's is that within a sphere whose radius is about 0.4 of its atom's shortest bond.", "A label such as Ni1 counts that element's sites, in the structure's order.", "Moments that are too large can reverse the polarisation's sign, as they do in iron.", "In our tests r²SCAN made most magnetic metals' net moments too large, a few by over half. A weak moment can be several times too large, and even a large one may not be real."], "caution": "Some of these results are doubtful; see the notes after them.", "structure": {"cell": {"a": 8.152, "b": 4.957, "c": 8.608}, "sites": [["Mg", "2a", 0, 0, 0], ["Ni", "2b", 0.5, 0, 0.1681], ["Ni", "2b", 0.5, 0, 0.6674], ["Ni", "4c", 0.248, 0, 0.3326], ["Ni", "4c", 0.2542, 0, 0.8311], ["Ni", "4d", 0, 0.2502, 0.7494], ["Ni", "4e", 0.5, 0.2489, 0.4161], ["Ni", "8f", 0.2565, 0.2481, 0.5843], ["Cu", "2a", 0, 0, 0.5015]], "relaxed_in": "r²SCAN", "starting_structure": "a calculated one from the Alexandria database"}, "values": {"magnetic_order": "ferromagnetic", "kind_of_order_is_decided_in_this_method": true, "net_moment_μB_per_formula_unit": 8.95, "magnetisation_T": 0.6, "site_moments_μB": {"Mg": -0.03, "Ni1": 0.8, "Ni2": 0.8, "Ni3": 0.73, "Ni4": 0.72, "Ni5": 0.54, "Ni6": 0.78, "Ni7": 0.7}, "spin_polarisation_at_fermi_level_percent": -69, "list_of_orders": [{"order": "parallel spins", "energy_meV_per_magnetic_atom": 0}, {"order": "spins opposed in all of the Ni3–Ni3 pairs at 4.04 Å (0.8 μB on only 6/7 of the Ni)", "energy_meV_per_magnetic_atom": 9.8}, {"order": "no moments", "energy_meV_per_magnetic_atom": 90}]}, "ground_state": {"method": "r²SCAN", "program": "dft", "energy_above_hull_meV_per_atom": 59}, "notes_on_the_results": {"notes": ["By their coarse meshes of k-points, the list's energies can be several meV off.", "The polarisation is averaged over about 0.1 eV, and is negative since it favours the minority spin.", "This is the lowest state found from 14 collinear starts. The list's distances and energies, per Ni, are from rougher runs with fewer k-points, on the structure relaxed from parallel spins. With the two compared states relaxed and with the full k-points, the best other state lies 9.8 meV per Ni higher."]}}